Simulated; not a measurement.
{"film": "Ru", "face": "Ru(0001)", "precursor": "RuF5", "co_reactants": ["AlH3(N(CH3)3)"], "about": "A calculated cycle of thermal atomic layer deposition (ALD), in growth on one face of the film itself, so it says nothing of nucleation on another material. Its values are calculated, and use a measurement only where they say so. The precursor and the process may never have been tried, and volatility wasn't calculated. * marks an adsorbed species, (g) a gas and (s) a solid. Formulas show which atoms are joined, and no multiple bonds.", "caveat": "In rev-vdW-DF2's tests of this slab with Cl, CO and an adatom, a finer k-mesh than the energies' moved an energy of adsorption by up to 0.01 eV (0.5%), a wider cell (where the site was the same) by 0.01 eV (0.6%), and more held layers by 0.07 eV (3.3%), where the percentages are of those energies' mean size.", "series": ["Thermal ALD on Ru(0001) with AlH3(N(CH3)3), in which the metal's precursor changes", "Thermal ALD on Ru(0001) from RuF5, in which the co-reactant changes", "Thermal ALD from RuF5 and AlH3(N(CH3)3), in which the film or its face changes"], "conditions": "Single RuF5 units are in equilibrium with larger molecules, which are taken to land as such units with no barrier. ", "method": {"slab": "The slab was cut from the crystal at rev-vdW-DF2's lattice (a = 2.711, c = 4.276 Å), and is 6.4 Å thick, with its lowest 50% of atoms held.", "dft": "Plane-wave PAW DFT in our DFT code. Each adsorbed fragment and each step was calculated alone on a slab about 11 to 14 Å wide. Learned potentials proposed poses and paths, and rev-vdW-DF2 gave the structures and the adsorbates' harmonic vibrations. r²SCAN+rVV10, optB88-vdW and RPBE are single points on those. optB88-vdW is close kin to rev-vdW-DF2, so their agreement shows little. RPBE has no dispersion, and can leave a molecule unbound on those structures, which acts as a false barrier to its landing, so its kinetics means little for bulky precursors.", "network": "The steps were listed by rule: the loss of each ligand, the scissions of small fragments, chosen transfers of H and of ligands, and the ways to volatile products. A step outside that list may be faster. A metal complex or silane that any of our cycles doses is taken only in the pose in which it lands, even where a step makes it on the face. Some have a form that is lower by 0.2 to about 2 eV, so such a step can be far too slow. A larger ligand breaks down only by the one or two routes that a rough search with the learned potential PET-MAD found easiest, and takes H in one order. That choice matters: for one Ru precursor, adding other cycles' carbon fragments cut the growth 7 to 600 times, and the precursor's own deposition thousands of times. The co-reactant by itself runs on all this cycle's steps, which depend on the precursor's ligands, so its own deposit, and whether growth counts as self-limited, can differ greatly between cycles on one face.", "rates": "Harmonic transition-state theory, on the adsorbates' own modes less a saddle's lowest, with those under 50 cm⁻¹ raised to that, and ideal gases with their full entropy. There's no tunnelling, and equivalent paths count once. Diffusion and a molecule's landing in its adsorbed state are assumed to have no barrier. An atom joins or leaves a solid, with no barrier, as a bare adatom. On a flat face a lone one usually lies well above the solid, so the last ligand may leave more easily at a real step or island. A metal atom can also do so with one of the face's O, as at a kink, and in a further run with one halogen. Either can give etching, which may or may not be real. Where DFT's layers of a compound film's own elements, or of Al or Zn, gather into islands, atoms also pass straight between those and the solids, which can speed etching as well as growth, though a step's values are a lone adatom's. Other atoms first have to leave theirs.", "simulation": "Our own mean-field rate equations, with 15 sites a nm² and nothing fitted to measurements, ran from the clean face for up to 100 cycles. Residues can go on building up for thousands, so even a growth that isn't marked as still changing may later fall, or stop. By-products never return, one with a metal, Si or B but no C or H leaves no faster than its vapour pressure in that functional allows (where it isn't also a reactant, and the calculated solids and 100 Pa of O2 can make it up; RPBE's is often many powers of ten above the others', and can give false etching), and the face keeps its structure. In a cycle, residues stay on top and block the face, and a solid that their chemical potentials favour is only noted. The precursor was also run by itself, on the steps that all its cycles on this face share, and once more with its metal's carbides, nitrides, oxides and phosphides free to grow and one atomic layer of the film within reach. Any carbon of its own can also become graphite, with no barrier, in a third such run, and in no other. In those three its own O, and its N except on a nitride, are crowded as its other fragments are. No other solid has a surface of its own, so the model can miss the growth of an oxide that ends a real window. The cycles ended sooner only where they repeated exactly, or were very slow to integrate. Any others are marked as still changing if their deposit varied by over 5% plus 0.005 atoms a nm² in the last 30, unless they swing. A swing's mean can depend on the time steps. Bare foreign adatoms that are under 1e-20 a site name no solid, unless the face also holds islands of them, or bare carbon chains. A gas whose solids weren't calculated is assumed to have another halide's vapour pressure: RuF3 takes RhF3's and RuF4 takes RhF4's. In rev-vdW-DF2 at 300 °C, 37 pairs of one metal's like chlorides, bromides and iodides, of which at least one was under 100 Pa, differed by a mean 0.8 powers of ten (6% of the free energy of vaporisation), and Mo's and Rh's fluorides by up to 4.", "crowding": "A fragment's binding weakens as in DFT's layers of it, or of one with the same two or more atoms other than H, and steeply beyond the densest, which a small cell can make too sharp for a large ligand. Any other, and NH3, is raised by the layer's spreading pressure times its van der Waals footprint, and if it's volatile by at most its binding. Any attraction in DFT's layers is left out, unless single atoms gather into islands. A gas with a calculated vapour pressure counts as volatile above 1e-4 Pa, a sharp switch that can itself start or stop the growth. Only this cycle's own layers lend their curves, so another cycle on this face may crowd the same fragment differently. A molecule that may lie on top of the layer takes almost no room, so one that evaporates slowly can pile up past a layer. A metal complex's saddle is raised as its reactants are, and any other by the mean of its two sides. There are no hydrogen bonds between unlike species, so NH3 and H2O are hindered too much. In 5678 of our rev-vdW-DF2 calculations of a fragment or a saddle in a layer of another, made after this rule was chosen, the mean rise was 0.52 eV, and 0.80 eV by this rule, whose mean error was 0.50 eV (77% of the rises' mean size). 40% of those layers were of O, CO, Cl or F, and 75% on pure metals. A full layer can jam, since a step's products need their whole size in it, which can give a false lack of growth. Growth can be very sensitive to those sizes: making one residue 7% smaller cut one cycle's a hundredfold, and giving fragments that differ only in H their own sizes, in place of one, moved some onsets by over 200 K, in several functionals alike. The model also assumes that H crowds only H, that bare metal atoms crowd only each other, that a co-reactant's own O, N, halogen, Si, B, Al or Zn species crowd only each other (but for O beside a halide or oxide precursor), and that all the rest crowd each other. In DFT's layers those groups do crowd each other. The assumption stands in for a real layer's defects and for reactions on top of it, so the groups' amounts can add up to more than a real face holds. One further run has a single group. Where a layer was calculated in two cells, and its lone fragment binds more strongly in the wider one than in the narrower, that gain is left out, as is any smaller repulsion. Once off its Al, the alane's amine is crowded with the precursor's residues, on its own layer's curve, but is raised by at most its binding."}, "checks_against_measurements": ["This model missed our pass mark against published processes (70% of each outcome right, and temperatures within 50 K, better than guessing their median and 75% in order). So did an earlier version, whose cases guided its changes. It ran at its own doses, on flat faces, and is fitted to no case, but wasn't built blind to any. Growth counted, self-limited or not, at any temperature that the paper tried, unless one foreign solid stayed favoured. The figures are rev-vdW-DF2's. Its new cases are too few for a pass. Of 6 processes that grew the metal, it grew it in 3, but all of those are just old cases with one more dose. In 6 that grew an oxide or a nitride, it grew no metal, but nothing else either. For 7 precursors, its temperatures of decomposition were a mean 219 K from the published ones (42% of the absolute temperature; +162 K with its sign), or 120 K (23%; +40 K) if their carbon can become graphite, against 85 K for guessing their median. Many of the published ones are only upper bounds, and one is disputed. On the old cases, which are no test of the changes, it grew the metal in 19 of the 24 that did (RPBE in 4, and rev-vdW-DF2 in 2 if every adsorbate crowds every other), and wrongly in 3 of the 11 that didn't. It was off by 78 K (16%; +58 K) in 18 lowest reported temperatures of growth, against 47 K for guessing, and by 267 K (50%; +255 K) in 8 of decomposition, or 126 K (24%; +37 K) with graphite, against 86 K. Temperatures outside 50 to 650 °C count as those ends, and without graphite 9 of the 15 precursors didn't decompose below 650 °C. Most of the processes that grew the metal burn the ligands of Ru, Rh or Ir, and none confirms the model's growth from a chloride, or of a silicide or an aluminide.", "Against the tabulated enthalpies of 26 whole reactions of 12 precursors (halides, carbonyls and RuO₄), for each molecule of precursor, the mean absolute error was 1.57 eV (47% of the mean size) in rev-vdW-DF2, 1.59 (47%) in r²SCAN+rVV10, 1.94 (57%) in optB88-vdW and 1.76 (52%) in RPBE. Every one was too far uphill in every method, so the methods' spread doesn't show this error. VASP repeated three of them in all but RPBE, and was a further 0.05 to 0.36 eV uphill (2% to 13% of the error). In rev-vdW-DF2, 93 differences between them of over 0.3 eV (5.1 on average) were 15% off, and 95% had the right sign. So rev-vdW-DF2 missed our pass mark (0.5 eV and 15%). For 3 that burn two precursors' ligands, the mean absolute error was 5.53 eV (8.9% of the mean size) in rev-vdW-DF2, 4.46 (7.1%) in r²SCAN+rVV10, 5.67 (9.1%) in optB88-vdW and 4.88 (7.8%) in RPBE. So rev-vdW-DF2 missed our pass mark (the same).", "Against 15 barriers of small molecules on Ru, Rh, Ir and NiAl, derived from measurements (three are those of functionals that match molecular beams, one of them RPBE), the mean absolute error was 0.41 eV (46% of the mean size) in rev-vdW-DF2, 0.50 (55%) in r²SCAN+rVV10, 0.35 (39%) in optB88-vdW and 0.16 (18%) in RPBE. On average rev-vdW-DF2 put the 7 from the gas 0.56 eV (77%) too low, the 5 splittings on the surface 0.29 eV (31%) too low and the 3 recombinations 0.28 eV (22%) too high. In rev-vdW-DF2, 29 differences between them of over 0.2 eV (0.87 on average) were 58% off, and 86% had the right sign. So rev-vdW-DF2 missed our pass mark (0.2 eV and 25%, with differences under 50% off and 85% right in sign). RPBE met it. Trends between faces are barely tested. No measured case had a halogen, a precursor or a large ligand, or was on Mo or a silicide.", "Against 9 binding energies of H, O and small molecules on Ru, Rh and Ir, derived from measurements, the mean absolute error was 0.33 eV (29% of the mean size) in rev-vdW-DF2, 0.49 (43%) in r²SCAN+rVV10, 0.33 (29%) in optB88-vdW and 0.29 (25%) in RPBE. In rev-vdW-DF2, all of them were too strong. RPBE's error is mostly that of NH₃ and two alkanes, which it binds too weakly or not at all. So rev-vdW-DF2 missed our pass mark (0.2 eV and 25%, with differences under 50% off and 85% right in sign). Trends between faces are barely tested. No measured case had a halogen, a precursor or a large ligand, or was on Mo or a compound."], "this_network": {"fragments": 73, "steps": {"with a saddle": 110, "with an estimated top": 2, "dropped, since a fragment of theirs falls apart by itself": 1}, "layers": 15}, "how_steps_are_given": "All are for the bare face, and count from reactants that lie apart, so crowding changes them. A rate is the constant times each reactant's coverage, and a landing's is for one site at its dose's pressure. The lists of fastest steps rank only scissions, chosen transfers and desorption, and not additions or most other reverse steps, which may be faster.", "cycle": {"simulation": "rev-vdW-DF2's at 100 °C", "outcome": "growth, with solid AlF3 favoured; the co-reactant by itself, from the clean face, goes on depositing its own metal", "its last cycle's balance for each Ru atom, to two figures, without traces but with side reactions, which an endless supply of gas can make huge": "2.6 AlH3(N(CH3)3)(g) + 0.32 [RuF5]2(g) + 0.55 RuF5(g) → Ru(s) + 0.21 RuF4(g) + 2.6 AlHF2(g) + 2.6 N(CH3)3(g) + 2.6 H2(g)", "doubt": "On a real face they may stay, or react in another way.", "route": "One closed route along that cycle's net flows, for one unit of Ru. Others run beside it, so its net reaction needn't be the balance.", "net": {"reaction": "5/2 AlH3(N(CH3)3)(g) + 1/2 [RuF5]2(g) → Ru(s) + 5/2 AlHF2(g) + 5/2 N(CH3)3(g) + 5/2 H2(g)", "electronic energy, and free energy at 200, 300 and 400 °C with each gas at 1 bar, in eV": {"rev-vdW-DF2": [-8.94, -12.23, -12.86, -13.48], "r²SCAN+rVV10": [-8.31, -11.59, -12.22, -12.84], "optB88-vdW": [-8.72, -12.01, -12.64, -13.26], "RPBE": [-9.26, -12.55, -13.17, -13.8]}, "by_other_methods": {"about": "Enthalpy at 298 K, partly from measurement. The gases and the solid's free atoms are in each method, in Gaussians, with rev-vdW-DF2's vibrations. It has no spin–orbit coupling, whose lowering of a heavy atom would put deposition further downhill. No rate or simulation uses it. Against the tabulated enthalpies of 12 reductions of gaseous halides and oxides by H₂, the mean absolute error was 0.46 eV (20% of the mean size) in ωB97M-V, 0.55 (23%) in ωB97M(2) and 0.35 (15%) in CCSD(T). So ωB97M-V missed our pass mark (0.5 eV and 15%). On the 26 reactions by which the slabs' methods were checked, the mean absolute error was 0.72 eV (21% of the mean size) in ωB97M-V, 0.85 (25%) in ωB97M(2) and 0.32 (9.4%) in CCSD(T). On the 3 that burn ligands, the mean absolute error was 1.68 eV (2.7% of the mean size) in ωB97M-V, 1.68 (2.7%) in ωB97M(2) and 0.32 (2.1%) in CCSD(T) (on the 1 that gave a value). No scored case had Rh or Ir.", "enthalpy_at_25_°C_eV": {"ωB97M-V": -10.22, "ωB97M(2)": -9.82}}}, "doses": [{"dose": "RuF5", "sum": "1/2 [RuF5]2(g) + AlF* + 3/2 Al* + 5/2 H* → 5/2 AlHF2(g) + RuF*", "steps": [{"step": "[RuF5]2(g) → 2 RuF5*", "times": "1/2", "rev-vdW-DF2": [-7.02, 0.0, 3.6, 3.3, 1.7], "r²SCAN+rVV10": [-7.65, 0.0, 3.6, 3.6, 3.3], "optB88-vdW": [-7.11, 0.0, 3.6, 3.4, 2.2], "RPBE": [-4.4, 0.0, 0.9, -1.3, -2.8]}, {"step": "RuF5* + Al* → RuF4* + AlF*", "note": "In DFT further bonds parted beyond its top.", "rev-vdW-DF2": [-1.99, 0.09, 11.7, 11.9, 12.0], "r²SCAN+rVV10": [-2.01, 0.19, 10.6, 11.0, 11.2], "optB88-vdW": [-2.08, 0.08, 11.8, 12.0, 12.1], "RPBE": [-2.16, 0.15, 11.1, 11.3, 11.5], "bonds_at_the_saddle": "Ru–F 2.00 Å, F–Al 3.26 Å", "log10_prefactor": 12.6}, {"step": "RuF4* → RuF3* + F*", "rev-vdW-DF2": [-0.51, 0.17, 10.8, 11.1, 11.4], "r²SCAN+rVV10": [-0.37, 0.31, 9.4, 9.9, 10.3], "optB88-vdW": [-0.41, 0.25, 10.0, 10.4, 10.8], "RPBE": [-0.64, 0.02, 12.4, 12.4, 12.5], "bonds_at_the_saddle": "Ru–F 2.14 Å", "log10_prefactor": 12.6}, {"step": "RuF3* → RuF2* + F*", "rev-vdW-DF2": [0.01, 0.43, 8.9, 9.7, 10.3], "r²SCAN+rVV10": [0.03, 0.49, 8.4, 9.3, 9.9], "optB88-vdW": [0.03, 0.44, 8.9, 9.7, 10.2], "RPBE": [-0.04, 0.34, 10.0, 10.6, 11.0], "bonds_at_the_saddle": "Ru–F 2.99 Å", "log10_prefactor": 13.6}, {"step": "RuF2* → RuF* + F*", "rev-vdW-DF2": [-0.41, 0.16, 11.4, 11.7, 11.9], "r²SCAN+rVV10": [-0.42, 0.18, 11.1, 11.5, 11.7], "optB88-vdW": [-0.41, 0.15, 11.5, 11.7, 11.9], "RPBE": [-0.38, 0.15, 11.5, 11.8, 12.0], "bonds_at_the_saddle": "Ru–F 2.54 Å", "log10_prefactor": 13.1}, {"step": "Al* + F* → AlF*", "times": "1/2", "rev-vdW-DF2": [-1.63, 0.19, 10.8, 11.2, 11.4], "r²SCAN+rVV10": [-1.62, 0.33, 9.4, 10.0, 10.4], "optB88-vdW": [-1.65, 0.18, 11.0, 11.3, 11.6], "RPBE": [-1.92, 0.14, 11.4, 11.7, 11.9], "bonds_at_the_saddle": "Al–F 2.87 Å", "log10_prefactor": 12.9}, {"step": "AlF* + F* → AlF2*", "times": "5/2", "rev-vdW-DF2": [-0.76, 0.2, 10.6, 11.0, 11.2], "r²SCAN+rVV10": [-0.77, 0.24, 10.2, 10.6, 10.9], "optB88-vdW": [-0.81, 0.2, 10.7, 11.1, 11.3], "RPBE": [-0.84, 0.22, 10.5, 10.9, 11.1], "bonds_at_the_saddle": "Al–F 2.66 Å", "log10_prefactor": 12.8}, {"step": "AlF2* + H* → AlHF2*", "times": "5/2", "rev-vdW-DF2": [0.01, 0.06, 12.5, 12.6, 12.7], "r²SCAN+rVV10": [-0.04, 0.03, 13.0, 13.1, 13.1], "optB88-vdW": [-0.03, 0.05, 12.9, 13.0, 13.0], "RPBE": [-0.01, 0.06, 12.7, 12.8, 12.9], "bonds_at_the_saddle": "Al–H 2.33 Å"}, {"step": "AlHF2* → AlHF2(g)", "times": "5/2", "rev-vdW-DF2": [2.41, 2.41, -8.3, -4.0, -1.0], "r²SCAN+rVV10": [2.88, 2.88, -13.3, -8.1, -4.5], "optB88-vdW": [2.35, 2.35, -7.7, -3.5, -0.6], "RPBE": [1.78, 1.78, -1.6, 1.6, 3.7], "log10_prefactor": 17.2}]}, {"dose": "AlH3(N(CH3)3)", "sum": "5/2 AlH3(N(CH3)3)(g) + RuF* → Ru(s) + AlF* + 3/2 Al* + 5/2 N(CH3)3(g) + 5/2 H2(g) + 5/2 H*", "steps": [{"step": "AlH3(N(CH3)3)(g) → AlH3(N(CH3)3)*", "times": "5/2", "rev-vdW-DF2": [-4.16, 0.0, 4.9, 4.9, 4.9], "r²SCAN+rVV10": [-4.76, 0.0, 4.9, 4.9, 4.9], "optB88-vdW": [-3.97, 0.0, 4.9, 4.9, 4.9], "RPBE": [-3.03, 0.0, 4.9, 4.9, 4.9]}, {"step": "AlH3(N(CH3)3)* → AlH2(N(CH3)3)* + H*, with no saddle by assumption", "times": "5/2", "note": "Many starts of AlH3(N(CH3)3)* fell apart as they relaxed on the learned potential PET-MAD, so the simulation lets it split and rejoin with no saddle, beside any path that has one. DFT didn't test that.", "reaction_energy_eV": {"rev-vdW-DF2": -0.02, "r²SCAN+rVV10": 0.0, "optB88-vdW": 0.01, "RPBE": -0.02}}, {"step": "AlH2(N(CH3)3)* → AlH(N(CH3)3)* + H*", "times": "5/2", "rev-vdW-DF2": [-0.03, 0.1, 12.8, 13.0, 13.1], "r²SCAN+rVV10": [-0.01, 0.12, 12.7, 12.8, 13.0], "optB88-vdW": [0.01, 0.13, 12.6, 12.8, 12.9], "RPBE": [-0.03, 0.11, 12.7, 12.9, 13.0], "bonds_at_the_saddle": "Al–H 2.55 Å", "log10_prefactor": 13.9}, {"step": "AlH(N(CH3)3)* → Al(N(CH3)3)* + H*", "times": "5/2", "rev-vdW-DF2": [-0.06, 0.08, 13.0, 13.1, 13.1], "r²SCAN+rVV10": [-0.04, 0.09, 12.8, 12.9, 13.1], "optB88-vdW": [-0.02, 0.1, 12.8, 12.9, 13.0], "RPBE": [-0.05, 0.09, 12.8, 13.0, 13.1], "bonds_at_the_saddle": "Al–H 2.52 Å", "log10_prefactor": 13.8}, {"step": "Al(N(CH3)3)* → Al* + N(CH3)3*", "times": "5/2", "rev-vdW-DF2": [0.3, 1.13, 1.9, 3.9, 5.3], "r²SCAN+rVV10": [0.31, 1.29, 0.2, 2.5, 4.1], "optB88-vdW": [0.3, 1.09, 2.4, 4.3, 5.7], "RPBE": [0.93, 1.17, 1.5, 3.6, 5.1], "bonds_at_the_saddle": "Al–N 3.32 Å", "log10_prefactor": 13.9}, {"step": "N(CH3)3* → N(CH3)3(g)", "times": "5/2", "rev-vdW-DF2": [1.3, 1.3, 3.8, 6.1, 7.6], "r²SCAN+rVV10": [1.56, 1.56, 1.1, 3.9, 5.7], "optB88-vdW": [1.35, 1.35, 3.3, 5.7, 7.3], "RPBE": [0.08, 0.08, 13.0, 13.1, 13.1], "log10_prefactor": 17.5}, {"step": "RuF* → Ru* + F*", "rev-vdW-DF2": [0.7, 1.0, 4.5], "r²SCAN+rVV10": [0.65, 1.07, 1.5, 3.4, 4.8], "optB88-vdW": [0.68, 1.09, 1.3, 3.3, 4.7], "RPBE": [0.92, 1.28, -0.8, 1.6, 3.2], "bonds_at_the_saddle": "Ru–F 2.66 Å", "log10_prefactor": 12.9}, {"step": "Al* + F* → AlF*", "values": "as above"}, {"step": "2 H* → H2*, with no saddle by assumption", "times": "5/2", "note": "Many starts of H2* fell apart as they relaxed on the learned potential PET-MAD, so the simulation lets it split and rejoin with no saddle, beside any path that has one. DFT didn't test that.", "reaction_energy_eV": {"rev-vdW-DF2": 0.71, "r²SCAN+rVV10": 0.77, "optB88-vdW": 0.67, "RPBE": 0.66}}, {"step": "H2* → H2(g)", "times": "5/2", "rev-vdW-DF2": [0.52, 0.52, 9.1, 9.9, 10.5], "r²SCAN+rVV10": [0.69, 0.69, 7.3, 8.5, 9.3], "optB88-vdW": [0.44, 0.44, 9.9, 10.6, 11.1], "RPBE": [0.28, 0.28, 11.6, 12.0, 12.3], "log10_prefactor": 14.5}, {"step": "Ru* → Ru(s)", "reaction_energy_eV": {"rev-vdW-DF2": -1.34, "r²SCAN+rVV10": -1.37, "optB88-vdW": -1.26, "RPBE": -1.24}}]}]}, "competing_reactions": {"fastest_steps_of_each_reactant_and_ligand": {"RuF5*": [{"step": "RuF5* + AlH2* → RuF4* + AlH2F*", "note": "In DFT further bonds parted beyond its top.", "rev-vdW-DF2": [-2.19, 0.04, 11.9, 11.9, 11.9], "r²SCAN+rVV10": [-2.29, 0.11, 11.1, 11.3, 11.4], "optB88-vdW": [-2.23, 0.08, 11.5, 11.6, 11.7], "RPBE": [-2.21, 0.25, 9.7, 10.1, 10.4], "bonds_at_the_saddle": "Ru–F 2.02 Å, F–Al 2.47 Å", "log10_prefactor": 12.3}, {"step": "RuF5* + Al* → RuF4* + AlF*", "values": "as above"}, {"step": "RuF5* + AlH3* → AlH3F* + RuF4*", "rev-vdW-DF2": [-2.23, 10.7, 11.1, 11.3], "r²SCAN+rVV10": [-2.34, 0.28, 9.9, 10.4, 10.8], "optB88-vdW": [-2.26, 0.2, 10.8, 11.2, 11.4], "RPBE": [-2.24, 0.32, 9.5, 10.1, 10.5], "bonds_at_the_saddle": "Ru–F 2.15 Å, F–Al 3.12 Å", "log10_prefactor": 12.9}, {"step": "RuF5* → RuF5(g)", "rev-vdW-DF2": [4.43, 4.43, -28.2, -20.2, -14.5], "r²SCAN+rVV10": [4.91, 4.91, -33.4, -24.4, -18.1], "optB88-vdW": [4.51, 4.51, -29.1, -20.9, -15.2], "RPBE": [2.82, 2.82, -11.1, -6.0, -2.5], "log10_prefactor": 18.8}], "AlH3(N(CH3)3)*": [{"step": "AlH3(N(CH3)3)* → AlH2(N(CH3)3)* + H*", "rev-vdW-DF2": [-0.02, 0.1, 13.0, 13.1, 13.1], "r²SCAN+rVV10": [0.0, 0.11, 12.9, 13.0, 13.1], "optB88-vdW": [0.01, 0.12, 12.8, 12.9, 13.1], "RPBE": [-0.02, 0.12, 12.8, 13.0, 13.1], "bonds_at_the_saddle": "Al–H 2.52 Å", "log10_prefactor": 14.0}, {"step": "AlH3(N(CH3)3)* → AlH2(N(CH3)3)* + H*, with no saddle by assumption", "values": "as above"}, {"step": "AlH3(N(CH3)3)* → AlH3* + N(CH3)3*", "rev-vdW-DF2": [0.56, 1.38, 0.0, 2.5, 4.2], "r²SCAN+rVV10": [0.62, 1.58, -2.2, 0.7, 2.7], "optB88-vdW": [0.52, 1.28, 1.1, 3.3, 4.9], "RPBE": [0.96, 1.2, 1.9, 4.0, 5.5], "bonds_at_the_saddle": "Al–N 3.50 Å", "log10_prefactor": 14.6}, {"step": "AlH3(N(CH3)3)* → AlH3(N(CH3)3)(g)", "rev-vdW-DF2": [4.16, 4.16, -26.1, -18.5], "r²SCAN+rVV10": [4.76, 4.76, -32.4, -23.8, -17.7], "optB88-vdW": [3.97, 3.97, -24.0, -16.8, -11.7], "RPBE": [3.03, 3.03, -14.0, -8.5, -4.7], "log10_prefactor": 18.1}], "N(CH3)3*": [{"step": "N(CH3)3* → CH3N(CH2)CH3* + H*", "rev-vdW-DF2": [-0.4, 0.64, 7.4, 8.4, 9.0], "r²SCAN+rVV10": [-0.47, 0.66, 7.2, 8.2, 8.9], "optB88-vdW": [-0.24, 0.75, 6.2, 7.4, 8.2], "RPBE": [-0.15, 0.77, 6.0, 7.2, 8.1], "bonds_at_the_saddle": "C–H 1.51 Å", "log10_prefactor": 14.0}, {"step": "N(CH3)3* → N(CH3)3(g)", "values": "as above"}]}, "the_precursor_alone": {"gases_given_off_less_taken_up_per_nm2": {"RuF5(g)": -12, "RuF4(g)": 12, "[RuF5]2(g)": -0.2}, "left_on_each_nm2": {"F*": 15}, "doubt": "On a real face they may stay, or react in another way.", "one_of_its_routes": "RuF5(g) → RuF4(g) + F*", "steps": [{"step": "RuF5(g) → RuF5*", "rev-vdW-DF2": [-4.43, 0.0, 1.9, 3.3, 3.7], "r²SCAN+rVV10": [-4.91, 0.0, 0.1, 2.0, 3.2], "optB88-vdW": [-4.51, 0.0, 1.5, 3.7], "RPBE": [-2.82, 0.0, 3.8, 3.7, 3.7]}, {"step": "RuF5* → RuF4* + F*", "rev-vdW-DF2": [-0.36, 0.29, 10.3, 10.8, 11.2], "r²SCAN+rVV10": [-0.39, 0.39, 9.1, 9.9, 10.4], "optB88-vdW": [-0.43, 0.28, 10.4, 10.9, 11.2], "RPBE": [-0.24, 0.26, 10.6, 11.0, 11.4], "bonds_at_the_saddle": "Ru–F 2.68 Å", "log10_prefactor": 13.3}, {"step": "RuF4* → RuF4(g)", "rev-vdW-DF2": [4.07, 4.07, -24.4, -17.0, -11.8], "r²SCAN+rVV10": [4.28, 4.28, -26.6, -18.8, -13.4], "optB88-vdW": [4.19, 4.19, -25.6, -18.0, -12.7], "RPBE": [2.42, 2.42, -6.8, -2.5, 0.6], "log10_prefactor": 18.8}]}, "by_thermodynamics": {"RuF5": "none", "AlH3(N(CH3)3)": {"reaction": "AlH3(N(CH3)3)(g) → AlN(s) + 3 CH4(g)", "electronic energy, and free energy at 200, 300 and 400 °C with each gas at 1 bar, in eV": {"rev-vdW-DF2": [-4.87, -5.97, -6.21, -6.44], "r²SCAN+rVV10": [-5.29, -6.39, -6.63, -6.86], "optB88-vdW": [-4.94, -6.04, -6.27, -6.5], "RPBE": [-4.98, -6.09, -6.32, -6.55]}}}}, "simulated_growth": {"about": "Simulated every 25 °C. Growth is the metal's atoms a nm² in the last cycle, and counts from 0.15. That deposit may then still be changing, by tenfold or more. What one reactant deposits otherwise is named at about that share, and etching is a net loss of the metal. Such rates assume an endless supply of gas. Self-limited growth needn't be saturated, since the cycle may clear the residues that stop a reactant by itself. A window is where growth is self-limited, the metal's share of the deposit is within 9 at.% of the film's, the precursor doesn't go on depositing with its residues, and no foreign solid is named. One is named only if it's favoured at the end of every dose (in unlimited growth, of the precursor's), among the elements and the incomplete set of compounds, nearly all binary, that were calculated. The face also has to hold over one atom a nm² of each of its foreign elements, even if only in whole ligands, so a solid may be favoured within a window too. Of several, the one that gains most for each of its atoms is named, though another may be more stable. Where the cycles swing, and no solid passes that test in all of them, one that passes it in over half of them is named. All four functionals put every checked deposition from a halide, a carbonyl or RuO4 too far uphill, by about half of its enthalpy's mean size, so a lack of growth, or etching, may be false even where they agree.", "doubt": "No calculated solid limits how fast AlHF2 can leave, so that volatility is assumed. That rate is an upper bound, and the pressure can be several powers of ten off, so any etching, onset or end of growth there is unsure. At 225 °C in RPBE the cycles don't settle, but swing, and their mean is given. Such swings need the model's uniform layer, and may not be real.", "rev-vdW-DF2": {"outcomes": {"50 °C": "no growth of Ru, with solid AlF3 favoured", "75 °C": "no growth of Ru, with solid AlF3 favoured; the co-reactant by itself, from the clean face, goes on depositing its own metal", "100 °C": "growth, with solid AlF3 favoured; the co-reactant by itself, from the clean face, goes on depositing its own metal", "125 to 275 °C": "no growth of Ru, with solid AlF3 favoured; the co-reactant by itself, from the clean face, goes on depositing its own metal", "300 °C": "no growth of Ru, with solid C favoured; the co-reactant by itself, from the clean face, goes on depositing its own metal", "350 to 650 °C": "the cycles deposit an excess of the co-reactant's metal, off the film's composition, with solid C favoured; the co-reactant by itself, from the clean face, goes on depositing its own metal"}, "°C": [150, 250, 350], "Ru in a cycle": [0, 0, 0, 0], "Al in a cycle": [0, 0, 0, 0, 0, 980000, 7300000], "Ru from the precursor alone": [0, 0, 0, 0, 0, 0, 0], "atoms from AlH3(N(CH3)3) alone, in one dose after a long exposure of the clean face": [120, 2800, 35000, 280000, 1600000, 7300000]}, "r²SCAN+rVV10": {"outcomes": {"50 to 100 °C": "no growth of Ru, with solid AlF3 favoured", "125 to 150 °C": "no growth of Ru, with solid AlF3 favoured; the co-reactant by itself, from the clean face, goes on depositing its own metal", "175 °C": "growth, with solid AlF3 favoured; the co-reactant by itself, from the clean face, goes on depositing its own metal", "200 to 425 °C": "no growth of Ru, with solid AlF3 favoured; the co-reactant by itself, from the clean face, goes on depositing its own metal", "450 to 475 °C": "no growth of Ru, with solid C favoured; the co-reactant by itself, from the clean face, goes on depositing its own metal", "500 °C": "the cycles deposit an excess of the co-reactant's metal, off the film's composition, with solid Ru2Al3 favoured; the co-reactant by itself, from the clean face, goes on depositing its own metal", "525 to 650 °C": "the cycles deposit an excess of the co-reactant's metal, off the film's composition, with solid C favoured; the co-reactant by itself, from the clean face, goes on depositing its own metal"}, "°C": [150, 250, 350], "Ru in a cycle": [0, 0, 0, 0, 0, 0, 0], "Ru from the precursor alone": [0, 0, 0, 0, 0, 0, 0], "atoms from AlH3(N(CH3)3) alone, in one dose after a long exposure of the clean face": [0, 1.6, 38, 880, 10000, 80000, 450000], "still_changing_in_the_last_cycle": "125 °C", "earlier_cycles_that_did_grow_where_the_last_doesn't,_if_ten_or_more": {"150 °C": 25}}, "optB88-vdW": {"outcomes": {"50 °C": "no growth of Ru, with solid AlF3 favoured", "100 °C": "no growth of Ru, with solid C favoured; the co-reactant by itself, from the clean face, goes on depositing its own metal", "125 to 250 °C": "no growth of Ru, with solid AlF3 favoured; the co-reactant by itself, from the clean face, goes on depositing its own metal", "275 to 300 °C": "no growth of Ru, with solid C favoured; the co-reactant by itself, from the clean face, goes on depositing its own metal", "325 °C": "the cycles deposit an excess of the co-reactant's metal, off the film's composition, with solid Ru2Al3 favoured; the co-reactant by itself, from the clean face, goes on depositing its own metal", "350 °C": "the cycles deposit an excess of the co-reactant's metal, off the film's composition, with solid C favoured; the co-reactant by itself, from the clean face, goes on depositing its own metal", "375 to 425 °C": "no growth of Ru, with solid C favoured; the co-reactant by itself, from the clean face, goes on depositing its own metal", "450 to 650 °C": "the cycles deposit an excess of the co-reactant's metal, off the film's composition, with solid C favoured; the co-reactant by itself, from the clean face, goes on depositing its own metal"}, "°C": [150, 250, 350], "Ru in a cycle": [0, 0, 0, 0, 0, 0], "Al in a cycle": [0, 0, 0, 0, 0, 2700000, 0], "Ru from the precursor alone": [0, 0, 0, 0, 0, 0, 0], "atoms from AlH3(N(CH3)3) alone, in one dose after a long exposure of the clean face": [9.7, 420, 8500, 97000, 710000, 3800000, 11000000], "still_changing_in_the_last_cycle": "75 and 250 °C", "at_50_°C_where_the_cycles_give_no_growth": {"most_limiting_step": "The face is still slowly filling with F, of which the doses remove less than they bring."}}, "RPBE": {"°C": [150, 250, 350], "Ru in a cycle": [0, 0, 0], "Al in a cycle": [0, -0.014, 160, 13000, 130000, 810000, 3800000], "Ru from the precursor alone": [0, 0, 0, 0, 0, 0, 0], "atoms from AlH3(N(CH3)3) alone, in one dose after a long exposure of the clean face": [0.73, 43, 1100, 15000, 130000, 810000, 3800000], "where_the_layer_swings_from_cycle_to_cycle_so_that_the_last_ones'_mean_is_given": "175 to 225 °C", "at_175_°C_where_the_cycles_give_no_growth": {"left_on_each_nm2": {"AlF*": 15, "Al*": 12, "F*": 11}}}, "rev-vdW-DF2, if every adsorbate crowds every other": {"50 °C": "no growth of Ru", "75 to 200 °C": "no growth of Ru, with solid AlF3 favoured", "225 to 575 °C": "no growth of Ru", "600 to 650 °C": "self-limited growth"}, "rev-vdW-DF2, if a metal atom can join or leave the film with one halogen, as at a kink": {"50 °C": "no growth of Ru, with solid AlF3 favoured", "75 °C": "no growth of Ru, with solid AlF3 favoured; the co-reactant by itself, from the clean face, goes on depositing its own metal", "100 °C": "no growth of Ru, with solid C favoured; the co-reactant by itself, from the clean face, goes on depositing its own metal", "125 to 275 °C": "no growth of Ru, with solid AlF3 favoured; the co-reactant by itself, from the clean face, goes on depositing its own metal", "300 °C": "no growth of Ru, with solid C favoured; the co-reactant by itself, from the clean face, goes on depositing its own metal", "325 to 500 °C": "the cycles deposit an excess of the co-reactant's metal, off the film's composition, with solid C favoured; the co-reactant by itself, from the clean face, goes on depositing its own metal", "525 to 650 °C": "etching, with solid C favoured; the co-reactant by itself, from the clean face, goes on depositing its own metal"}}, "one_simulated_cycle": {"about": "Only the largest amounts are given.", "doses": [{"dose": "RuF5", "gases_given_off_less_taken_up": {"AlHF2(g)": 0.95, "RuF5(g)": -0.44, "N(CH3)3(g)": 0.3, "[RuF5]2(g)": -0.25, "RuF4(g)": 0.17, "AlH3(N(CH3)3)(g)": 0.092, "H2(g)": 0.08}, "left_after_its_purge": {"Al*": 13, "RuF*": 4.8, "H*": 2.1, "Al(N(CH3)3)*": 2.1, "AlF*": 1.7, "CH*": 0.78}}, {"dose": "AlH3(N(CH3)3)", "gases_given_off_less_taken_up": {"AlH3(N(CH3)3)(g)": -2.1, "AlHF2(g)": 1.1}, "left_after_its_purge": {"Al*": 14, "RuF*": 4.3, "H*": 3.8, "AlF*": 2.8, "CH*": 0.41}}]}, "simulated_window_up_to_400_°C": {"rev-vdW-DF2": "none", "r²SCAN+rVV10": "none", "optB88-vdW": "none", "RPBE": "none", "agreement": "No functional has one.", "rev-vdW-DF2, if every adsorbate crowds every other": "none", "rev-vdW-DF2, if a metal atom can join or leave the film with one halogen, as at a kink": "none"}}